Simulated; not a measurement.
{"formula": "LiCoO2", "space_group": "R-3m", "property": "relaxed structure and ground state", "method": {"name": "optB88-vdW", "program": "VASP 6.6.1", "in_general": "The crystal is relaxed with density functional theory in VASP, a plane-wave PAW code, using optB88-vdW, a nonlocal van der Waals functional, with spin. DFT starts from a learned potential's guess (PET-MAD or PET-OMat) where that lies near the starting structure, and from the starting structure too where the guess goes far. A few collinear magnetic orders are tried wherever a moment survives, and the relaxation keeps the starting symmetry unless such an order lowers it. All this is at 0 K, for perfectly ordered crystals, without zero-point energy, spin–orbit coupling or a Hubbard U. VASP gives the energies, forces and stresses, and our own optimiser moves the atoms and the cell, with the stress corrected for the finite cutoff."}, "structure": {"cell": {"a": 2.84, "c": 13.928}, "sites": [["Li", "3a", 0, 0, 0], ["Co", "3b", 0, 0, 0.5], ["O", "6c", 0, 0, 0.2399]], "relaxed_in": "optB88-vdW", "starting_structure": "a measured one from the Crystallography Open Database", "before_relaxation": {"space_group": "R-3m", "cell": {"a": 2.815, "c": 14.052}, "sites": [["Li", "3a", 0, 0, 0], ["Co", "3b", 0, 0, 0.5], ["O", "6c", 0, 0, 0.2397]]}}, "values": {"volume_Å3_per_atom": 8.11, "density_g_per_cm3": 5.01, "formation_energy_eV_per_atom": -1.753, "band_gap_eV": 1.17, "least_direct_gap_eV": 1.21, "magnetic_order": "none"}, "measured": ["Measured at 298 K: a = 2.815 Å and c = 14.052 Å (Lin et al., Crystal Growth & Design, 2012; COD 4505482). The relaxed volume is 0.9% larger. In the measured cell, the relaxed fractional coordinates put every atom within 0.01 Å of its measured place."], "notes_on_the_results": {"notes": ["Relaxed LiCoO₂: space group R-3m, 4 atoms in the primitive cell, 8.11 Å³ per atom, 5.01 g/cm³", "Neighbours: Li has 6 O at 2.09 Å [LiO₆ octahedron, angles 85 to 95°]. Co has 6 O at 1.93 Å [CoO₆ octahedron, angles 85 to 95°]. O has 3 Co at 1.93 Å and 3 Li at 2.09 Å. The shortest Li–Li distance is 2.84 Å, Co–Co 2.84 Å and Li–Co 2.84 Å.", "Formation energy: −1.753 eV per atom, from bcc Li (space group Im-3m), ferromagnetic hcp Co (space group P6_3/mmc) and O₂ molecules.", "Magnetism: no moments. No lower state came from starting with parallel or opposed spins.", "Band gap (optB88-vdW): 1.17 eV, indirect, from a point near k = (0.19, 0.01, 1.22) to a point near k = (0.27, 0, 1.12). At their nearest, the two edges' k-points lie 0.19 Å⁻¹ apart. The least direct gap is 1.21 eV, at a point near k = (0.25, 0, 1.11). Here k is in the reciprocal axes of the conventional cell."]}, "run_times": {"this_calculation": ["VASP, optB88-vdW single point, 7 runs: from 12 s (4 atoms, 196 k-points, light settings) to 3.0 min (4 atoms, 392 k-points, spin-polarised, light settings) on 16 vCPUs, summing to 9.2 min.", "The learned potential PET-OMat, finite-difference Hessian to precondition DFT's relaxation (4 atoms): 8 s on 4 vCPUs (AMD EPYC).", "VASP, optB88-vdW relaxation (4 atoms, 196 k-points, 4 steps): 49 s on 16 vCPUs (Intel Xeon).", "VASP, optB88-vdW single point with band energies (4 atoms, 256 k-points, bands at 207 k-points): 35 s on 16 vCPUs (AMD EPYC).", "Together these used 2.8 vCPU-hours."]}}